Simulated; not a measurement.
{"formula": "CdBeO2", "space_group": "I-42d", "property": "dielectric response", "method": {"name": "r²SCAN perturbation theory, at 0 K", "program": "dft", "known_error": "In our tests against measurements, in r²SCAN, electronic permittivities of main-group and closed-shell compounds were typically 4% too high (65 crystals), and static ones under 20 were 4% off (85, mostly measured at room temperature)."}, "notes": ["The indices and the reflectance, at normal incidence, hold well below the gap and above the vibrations, and the polarisability is by Clausius and Mossotti's relation. A single permittivity is a mean over directions, and the single index and the reflectance follow from the mean electronic permittivity. The principal indices are listed lowest first, and the birefringence is their spread.", "Tensors have x along a and y in the plane of a and b, and a Born tensor is that of the atom at its site's listed position, with a row for each direction of the field.", "The listed frequencies are harmonic, at Γ and transverse, with each degenerate set given once. Stability away from Γ wasn't calculated.", "The static permittivity is for a cell that keeps its shape, so it leaves out any part from a piezoelectric strain.", "The remaining notes are on the crystal's structure and ground state.", "The gap of an oxide of Zn, Cd, In or tetravalent Sn in r²SCAN is often half the real one."], "structure": {"cell": {"a": 4.648, "c": 7.667}, "sites": [["Cd", "4a", 0, 0, 0], ["Be", "4b", 0, 0, 0.5], ["O", "8d", 0.3496, 0.25, 0.125]], "relaxed_in": "r²SCAN", "starting_structure": "a calculated one from the Alexandria database"}, "values": {"static_permittivity": 11.5, "electronic_permittivity": 4.25, "ionic_permittivity": 7.22, "refractive_index": 2.06, "principal_refractive_indices": [2.048, 2.067, 2.067], "birefringence": 0.02, "reflectance_below_the_gap": 0.12, "electronic_polarisability_Å3_per_formula_unit": 5.14, "static_permittivity_tensor": [[9.52, 0, 0], [0, 9.52, 0], [0, 0, 15.3]], "electronic_permittivity_tensor": [[4.27, 0, 0], [0, 4.27, 0], [0, 0, 4.19]], "born_charges_e": [{"site": "Cd", "mean": 2.32, "tensor": [[2.34, -0.14, 0], [0.14, 2.34, 0], [0, 0, 2.27]]}, {"site": "Be", "mean": 1.88, "tensor": [[1.93, 0.32, 0], [-0.32, 1.93, 0], [0, 0, 1.79]]}, {"site": "O", "mean": -2.1, "tensor": [[-2.04, 0, 0], [0, -2.23, 0.19], [0, 0.16, -2.03]]}], "infrared_active_frequencies_cm-1": [124, 156, 280, 367, 522, 550, 656, 672, 700], "permittivity_that_each_adds": [0.02, 3.0, 2.02, 0.01, 0.19, 0.18, 0.09, 0.53, 1.18], "other_optical_frequencies_cm-1": [127, 461, 503, 521, 662, 681], "highest_polar_longitudinal_frequency_cm-1": 857}, "ground_state": {"method": "r²SCAN", "program": "dft", "energy_above_hull_meV_per_atom": 108, "magnetic_order": "none"}, "notes_on_the_results": {"notes": ["Of the 7.22 that the ions add to the mean permittivity, 3.00 comes from the vibration at 156 cm⁻¹ (kinetic energy 58% O, 27% Cd and 15% Be), 2.02 from that at 280 cm⁻¹ (58% O, 26% Cd and 15% Be) and 1.18 from that at 700 cm⁻¹ (82% Be and 18% O). The polar vibrations' mean frequency, weighted by what each adds and taken over inverse squares, is 216 cm⁻¹.", "The lowest optical vibration's kinetic energy is 89% Cd and 11% O, and the highest one's 82% Be and 18% O."]}, "run_times": {"this_property": ["r²SCAN DFPT Γ-point phonons, permittivity and Born charges with their ground state (8 atoms, 200 k-points, further k-points of its own for the field's response): 33 s on 16 vCPUs (AMD EPYC)."]}}